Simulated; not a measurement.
{"formula": "KLaUS4", "space_group": "Imma", "property": "refractive index and optical absorption", "method": {"name": "r²SCAN+rVV10 by independent particles, moved to HSE06's gap, without excitons, local fields, phonons or spin–orbit coupling", "program": "dft", "known_error": "In our test on PbTe, whose gap spin–orbit coupling nearly closes, this method falsely made it a solar cell of 28% efficiency."}, "notes": ["Spin–orbit coupling, which is left out, splits a partly filled f shell, and may change the gap and this spectrum markedly.", "The onsets share the error of HSE06's gap. We have no test on such magnets, and in our tests on four magnetic dioxides of actinides HSE06 missed the measured gap by 0.3 eV on average.", "The remaining notes are on the crystal's structure and ground state.", "A partly filled 5f shell has several states in r²SCAN, and a calculation can end in one that is up to 0.1 eV per atom above the lowest, with another gap and another ranking of the magnetic orders.", "The ground state's moments on uranium are the spins alone, without the orbital moments that spin–orbit coupling brings. The real moments on uranium, and their order, may be quite different, or they may vanish.", "r²SCAN puts the filled 5f levels of uranium too high and the empty ones too low, so the real gap may be much wider than r²SCAN's.", "The ground state's two gaps alone don't show whether spin–orbit coupling has inverted the bands.", "With spin–orbit coupling a gap in r²SCAN+rVV10 is usually too narrow, unless the bands are inverted, so it needn't be nearer the real one than the gap without.", "r²SCAN+rVV10 can choose the wrong magnetic order, or give one to a crystal that really has none."], "caution": "Some of these results are doubtful; see the notes after them.", "structure": {"cell": {"a": 8.386, "b": 8.705, "c": 12.036}, "sites": [["K", "4e", 0, 0.25, 0.6288], ["La", "4a", 0, 0, 0], ["U", "4c", 0.25, 0.25, 0.25], ["S", "8h", 0, 0.0459, 0.2396], ["S", "8i", 0.2232, 0.25, 0.0269]], "relaxed_in": "r²SCAN+rVV10", "starting_structure": "a calculated one from the Alexandria database"}, "values": {"refractive_index_at_long_wavelengths": 2.07, "electronic_permittivity": 4.28, "refractive_index_at_589_nm": 2.16, "refractive_index_at_589_nm_by_polarisation": {"along a": 2.25, "along b": 2.09, "along c": 2.14}, "birefringence_at_long_wavelengths": 0.095, "birefringence_at_589_nm": 0.156, "abbe_number": null, "onset_of_direct_absorption_at_1_per_μm_eV": 2.77, "onset_above_band_gap_eV": 0.25, "onset_of_direct_absorption_at_10_per_μm_eV": 2.85, "direct_absorption_at_589_nm_per_μm": 0, "efficiency_of_an_ideal_solar_cell_0.5_μm_thick_by_direct_absorption_percent": 7.9}, "ground_state": {"method": "r²SCAN+rVV10", "program": "dft", "energy_above_hull_meV_per_atom": 121, "magnetic_order": "antiferromagnetic"}, "notes_on_the_results": {"notes": ["Spin–orbit coupling takes much of r²SCAN+rVV10's gap, so this spectrum, which lacks it, may be far from the real one.", "Every transition is moved up by 1.88 eV, which makes the least direct gap 2.56 eV, as in HSE06. The band gap in HSE06 is 2.53 eV, and without phonons nothing is absorbed between the two.", "The transition across r²SCAN+rVV10's least direct gap is forbidden or nearly so: its Kane energy 2|p|²/m is under 0.01 eV. The first transition at that point whose mean Kane energy is 1 eV or more lies 2.92 eV higher.", "Some polarisation reaches 1 per μm at 2.66 eV, and at 3.01 eV all of them do, a spread of 0.34 eV. By axis, it is first reached at 2.66 eV along a, 2.82 eV along b and 2.83 eV along c.", "Up to 10 eV, the mean ε₂, smoothed by 0.1 eV, has 5 peaks, of which the lowest in energy and the most prominent are 1.1 at 2.9 eV, 4.3 at 5.5 eV, 6.2 at 6.6 eV and 5.7 at 7.9 eV.", "The mean index rises by 0.1151 from 656 to 486 nm, for an Abbe number of 10.1, which doesn't count, since the crystal absorbs at or near those wavelengths.", "Sunlight (AM1.5G) offers 5.9 mA/cm² above the band gap of 2.53 eV, of which a film 500 nm thick on a mirror, with no reflection at its front, absorbs 3.9. With only the radiative loss of a perfect absorber with that gap, a film's efficiency would be 7.9%. That is as uncertain as the absorption near the edge.", "The shift exceeds the gap that it corrects, so the strength of the absorption near the edge is uncertain. Where that absorption is strong, the index is uncertain too, even at long wavelengths. In a magnet one shift for all transitions is crude, and those within an ion's own shell, which colour many such crystals, are missing. With uranium, spin–orbit coupling could lower the edge by anything from almost nothing to about 1.2 eV, and no value from this spectrum is corrected for that. If p, d or f levels of uranium form a band edge, spin–orbit coupling mixes them, which can brighten a weak or forbidden transition, though not one that parity forbids, and can shrink the spread between polarisations. r²SCAN+rVV10 misplaces the f levels of La and uranium, so the transitions from or to them are unreliable.", "The order of its spins splits polarisations that the given structure makes alike, so the spread of the onsets is unsure, and the birefringence may owe something to that order."]}, "run_times": {"this_property": ["HSE06 single point with band energies, 2 runs (28 atoms, 15 k-points, bands at 5 k-points, spin-polarised): 44 to 71 min each on 32 vCPUs (Intel Xeon).", "PBEsol+U single point, 2 runs (28 atoms, 3 k-points, spin-polarised): 39 s to 3.6 min each on 4 vCPUs (Intel Xeon).", "PBEsol+U single point (28 atoms, 3 k-points, spin-polarised): 2.1 min on 16 vCPUs (Intel Xeon).", "PBEsol+U search for the lowest filling of the orbitals (28 atoms, 3 k-points, spin-polarised, light settings): 4.3 min on 4 vCPUs (Intel Xeon).", "r²SCAN+rVV10 single point with independent-particle optics, with its SCF unconverged, 4 runs (28 atoms, 64 k-points, spin-polarised): from 13 min (1 k-point for the optics, 141 empty bands) to 21 min (248 empty bands) on 16 vCPUs (Intel Xeon), summing to 70 min.", "r²SCAN+rVV10 single point with independent-particle optics, 2 runs (28 atoms, 64 k-points, spin-polarised): 30 min (1 k-point for the optics, 141 empty bands) and 95 min (248 empty bands, k·p interpolation between the k-points) on 32 vCPUs (Intel Xeon).", "Together these used 147 vCPU-hours."]}}